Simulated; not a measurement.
{"formula": "Al7BN8", "space_group": "Cm", "property": "band gap's change with temperature", "method": {"name": "the non-adiabatic theory of Allen, Heine and Cardona, with r²SCAN's electrons and harmonic phonons from displaced atoms in a supercell, and a learned potential's thermal expansion", "program": "VASP 6.6.1, with our DFT code for the Born charges, the electronic permittivity and the expansion's effect on the gap; UPET 0.3.1 for the learned potentials; phonopy 4.13.0 to test the phonons; and our own scripts for the force constants, the longest polar waves, Fröhlich's estimate and the expansion", "known_error": "In our tests on tetrahedral group IV, III–V and II–VI semiconductors, 12 slopes near 300 K were typically 12% off measurement, mostly too gentle, and 15 zero-point shifts 40% off (most against the values in Miglio et al., arXiv:2011.12765), mostly too large in size, but other crystals may err far more: in LiH the method missed nearly all of the gap's measured fall from 0 to 300 K."}, "notes": ["Each shift, and each change of the cell, is from the static crystal, whose atoms are at rest. A band edge's shift is positive upward in energy. The edges' wave vectors are the ground state's, and a real or warm crystal may order its valleys otherwise. Excitons, spin–orbit coupling and the phonons' anharmonicity are left out.", "The thermal expansion is by the quasi-harmonic approximation to first order, in the learned potential PET-OMAD, on a structure that the potential relaxed and DFT didn't. Its strains are put on the cell that is given, and DFT gives their effect on the gap.", "Such potentials' expansions are typically 10 to 20% off measurement, and sometimes far more, and they often err on which axis expands more.", "The phonons were calculated in one supercell, of 64 atoms and with one wave vector for its electrons, and interpolated to a mesh of 14×14×10, with a correction for longer polar waves.", "A broadening of the levels by 20 meV leaves the polar phonons' part of the slope unsure by about 20%, and usually too steep.", "The interpolation has the atoms' dipoles but not their quadrupoles, which overstates the piezoelectric coupling to sound, and can steepen the gap's fall by a few hundredths of a meV/K.", "Fröhlich's binding, αħω, is what the field of the polar phonons alone would give a carrier at its band edge, and is only for comparison. Its mass is the square of the mean of √m over directions and over the edge's bands, a polar phonon's energy from the edge.", "The gap at 300 K is the ground state's gap plus the shift, so it has that gap's error.", "The remaining notes are on the crystal's structure and ground state.", "The gap in r²SCAN is typically 20 to 30% too narrow, by our tests."], "values": {"slope_at_300_K_meV_per_K": -0.48, "zero_point_shift_meV": -477, "shift_at_300_K_meV": -539, "change_from_0_to_300_K_meV": -62, "band_gap_at_300_K_in_r²SCAN_eV": 3.8, "by_vibrations_at_a_fixed_lattice": {"slope_at_300_K_meV_per_K": -0.41, "zero_point_shift_meV": -431, "shift_at_300_K_meV": -483}, "by_thermal_expansion": {"slope_at_300_K_meV_per_K": -0.08, "zero_point_shift_meV": -46, "shift_at_300_K_meV": -56}, "valence_edge_at_a_fixed_lattice": {"slope_at_300_K_meV_per_K": 0.18, "zero_point_shift_meV": 226, "shift_at_300_K_meV": 249}, "conduction_edge_at_a_fixed_lattice": {"slope_at_300_K_meV_per_K": -0.23, "zero_point_shift_meV": -205, "shift_at_300_K_meV": -234}, "frohlich_coupling": {"hole": 1.8, "electron": 0.94}, "frohlich_binding_meV": {"hole": 193, "electron": 103}, "frohlich_mass_m_e": {"hole": 1.7, "electron": 0.48}, "mean_electronic_permittivity": 4.3, "mean_static_permittivity": 9.2, "mean_polar_phonon_meV": 109, "mean_phonon_meV": 68, "rms_displacement_along_one_axis_pm": {"B": {"0 K": 5.5, "300 K": 6.4}, "N": {"0 K": 4.7, "300 K": 5.7}, "Al": {"0 K": 4.1, "300 K": 5.4}}, "volume_change_in_a_learned_potential_percent": {"0 K": 0.94, "300 K": 1.07}, "axes_change_at_300_K_in_a_learned_potential_percent": {"a": 0.27, "b": 0.42, "c": 0.31}}, "structure": {"cell": {"a": 9.765, "b": 6.091, "c": 7.182, "beta": 132.7}, "sites": [["Al", "2a", 0, 0, 0], ["Al", "2a", 0.0951, 0, 0.6771], ["Al", "2a", 0.5158, 0, 0.004], ["Al", "4b", 0.2637, 0.2519, 0.5113], ["Al", "4b", 0.3422, 0.2446, 0.1726], ["B", "2a", 0.5887, 0, 0.6741], ["N", "2a", 0.3235, 0, 0.0039], ["N", "2a", 0.4203, 0, 0.6709], ["N", "2a", 0.7938, 0, 0.9766], ["N", "2a", 0.9055, 0, 0.6749], ["N", "4b", 0.0727, 0.2707, 0.5221], ["N", "4b", 0.1504, 0.2458, 0.1743]], "relaxed_in": "r²SCAN", "starting_structure": "an ordered model of a disordered alloy, made by putting other elements into a structure from the Materials Project or the Crystallography Open Database and relaxing it with the learned potential PET-OMat"}, "ground_state": {"method": "r²SCAN", "program": "our DFT code", "energy_above_hull_meV_per_atom": 136, "band_gap_eV": 4.34, "magnetic_order": "none"}, "notes_on_the_results": {"notes": ["A second learned potential, PET-MAD, gives its own expansion, likewise of a structure that it relaxed, which moves the gap by −45 meV at 0 K and −53 meV at 300 K, with a slope of −0.068 meV/K.", "Halving that mesh moves the shifts at 0 and 300 K by 14 and 11 meV, and the slope by 0.02 meV/K.", "In VASP's runs for the vibrations, the gap between the wave vectors of the ground state's edges is 4.35 eV before any shift."]}, "run_times": {"this_property": ["Our DFT code, r²SCAN single point (16 atoms, 4×4×4 k-mesh): 8 s on 4 vCPUs (AMD EPYC).", "Our DFT code, r²SCAN single point, 7 runs (16 atoms, 240 k-points): 5 to 12 s each on 16 vCPUs, summing to 54 s.", "Our DFT code, r²SCAN DFPT permittivity and Born charges with their ground state (16 atoms, 4×4×4 k-mesh, 4×4×4 k-mesh for the density and further k-points of its own for the field's response): 8 s on 16 vCPUs (AMD EPYC).", "The learned potential PET-OMAD, relaxation, and quasi-harmonic phonons in supercells (16-atom unit cell): 89 s on 16 vCPUs (AMD EPYC).", "Our DFT code, r²SCAN single point with band energies, 7 runs (16 atoms, bands at 63 k-points): from 11 s to 13 s (both of those: 60 k-points) on 4 vCPUs (AMD EPYC), summing to 86 s.", "The learned potential PET-MAD, relaxation, and quasi-harmonic phonons in supercells (16-atom unit cell): 1.7 min on 16 vCPUs (AMD EPYC)."]}}